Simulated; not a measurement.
{"material": "monolayer GeSe on Bi(01-12)", "family": "contacts to monolayer semiconductors", "design": {"channel": "GeSe", "contact": "Bi", "face": "(01-12)"}, "system": "monolayer GeSe on Bi(01-12)", "channel": "GeSe", "contact": "Bi", "contact_structure": "arsenic type", "contact_face": "(01-12)", "method": "One unstrained sheet on a slab of the contact, relaxed in r²SCAN+rVV10 by our DFT code, with 0.1 eV of Gaussian smearing, from a structure that the learned potential PET-MAD had chosen and relaxed. The free sheet's HSE06 band edges, with spin–orbit shifts from r²SCAN in VASP, are placed by the electrostatic potential at the sheet's innermost atoms. The values are the cells' weighted mean.", "check_against_measurements": {"summary": "Against published spectra of 18 monolayers on clean conductors (such as those of Bruix et al.), hole barriers were 0.20 eV off (root mean square, and 0.64 at worst), and the change from one channel to another 0.13 eV off, while three monolayer transistors' electron barriers (Xing et al. and Liu et al.) were 0.16 to 0.63 eV under the calculated ones. The change from one contact to another is much less sure: in those spectra it was 0.23 eV off, no better than predicting no change (0.20), and in devices, mostly of thicker flakes that were calculated as one sheet, it was 0.34 eV off against 0.42, a gain that rests on one laboratory's series, with only 5 of 14 large calculated changes measured at half their size or more. One more measured contact gave no result, as its relaxation didn't settle. A later comparison, with one spectrum each of MoSSe, WSSe, PtTe₂, phosphorene, arsenene and PbI₂ (such as that of Sakano et al.), was worse: their hole barriers were 0.38 eV off (0.73 for phosphorene), and a change of channel 0.41 eV, against 0.73 for predicting none. Beyond those, only the dichalcogenides of Mo and W, PtSe₂, InSe and GaSe were compared. The other properties, the metallic compounds and most of the other contacts weren't.", "properties": {"electron barrier": {"bar": "missed, with an error of 0.23 eV in a change of contact in spectra, against 0.20 for predicting no change, though it met the bar in devices and, over all the spectra, for a change of channel", "least_change_taken_as_resolved": "0.45 eV"}, "hole barrier": {"bar": "missed, with an error of 0.23 eV in a change of contact in spectra, against 0.20 for predicting no change, though it met the bar in devices and, over all the spectra, for a change of channel", "least_change_taken_as_resolved": "0.45 eV"}}, "failed": {"a barrier's change between two contacts, against spectra": "an error in a change of 0.23 eV, against a bar of 0.40 and 0.20 for predicting no change, though it beat that against devices"}}, "limits": "This is an ideal, clean and static contact to an undoped sheet, unlike a metal that is evaporated straight onto one. The free sheet's edges are moved rigidly, which leaves out the contact's screening of the gap and the mixing of their states. Barriers read from transistors can be far lower. Only pure Fe, Co and Ni have spin, and no charge density wave is looked for, though a contact's free top layer can relax into one. The sheet can shift one thin slab's work function by up to about 0.3 eV.", "definitions": "The electron barrier is the sheet's conduction edge less the Fermi level, and the hole barrier the Fermi level less its valence edge. The spacing is between the two facing planes of atoms. The work of separation parts the two without letting either relax.", "free_sheet": {"structure": "puckered", "lattice_A": [3.768, 4.628], "ionisation_energy_eV": 5.114, "electron_affinity_eV": 3.244}, "values": {"electron_barrier_eV": 1.02, "hole_barrier_eV": 0.85, "work_function_of_slab_underside_eV": 4.155, "vacuum_level_change_on_adding_sheet_eV": 0.229, "rigid_work_of_separation_J_per_m2": 0.442, "spacing_between_outer_planes_A": 3.232}, "cells": [{"contact_thickness": "6 planes", "contact_strains": [0.024, -0.0161], "area_A2": 87.2, "weight": 0.5, "values": {"electron_barrier_eV": 0.951, "hole_barrier_eV": 0.919, "work_function_of_slab_underside_eV": 4.209, "vacuum_level_change_on_adding_sheet_eV": 0.117, "rigid_work_of_separation_J_per_m2": 0.447, "spacing_between_outer_planes_A": 3.267}, "largest_force_eV_per_A": 0.022, "structure_from_learned_potential": {"cell_A": [[0.0, 4.628, 0.0], [-18.842, 0.0, 0.0], [0.0, 0.0, 26.422]], "symbols": ["Ge", "Ge", "Se", "Se", "Ge", "Ge", "Se", "Se", "Ge", "Ge", "Se", "Se", "Ge", "Ge", "Se", "Se", "Ge", "Ge", "Se", "Se", "Bi", "Bi", "Bi", "Bi", "Bi", "Bi", "Bi", "Bi", "Bi", "Bi", "Bi", "Bi", "Bi", "Bi", "Bi", "Bi", "Bi", "Bi", "Bi", "Bi", "Bi", "Bi", "Bi", "Bi"], "positions_A": [[-27.34, 4.232, 16.695], [-25.408, 6.59, 19.324], [-27.272, 4.871, 19.182], [-25.418, 7.124, 16.808], [-23.533, 4.199, 16.661], [-21.646, 6.577, 19.342], [-23.523, 4.877, 19.14], [-21.623, 7.128, 16.821], [-19.714, 4.22, 16.697], [-17.876, 6.572, 19.415], [-19.772, 4.869, 19.185], [-17.857, 7.131, 16.926], [-15.958, 4.254, 16.742], [-14.104, 6.577, 19.422], [-15.995, 4.857, 19.225], [-14.112, 7.133, 16.945], [-12.233, 4.247, 16.747], [-10.329, 6.583, 19.386], [-12.208, 4.858, 19.224], [-10.346, 7.126, 16.896], [-14.376, 0.021, 13.518], [-9.612, 0.026, 13.591], [-4.947, 0.041, 13.563], [-0.272, 0.023, 13.531], [-2.966, 2.341, 13.385], [-17.127, 2.332, 13.392], [-12.401, 2.331, 13.364], [-7.654, 2.33, 13.354], [-12.032, 2.314, 10.211], [-7.322, 2.314, 10.211], [-2.612, 2.314, 10.211], [-16.743, 2.314, 10.211], [-0.581, 0.0, 10.296], [-14.712, 0.0, 10.296], [-10.002, 0.0, 10.296], [-5.292, 0.0, 10.296], [-9.933, 0.0, 7.147], [-5.223, 0.0, 7.147], [-0.513, 0.0, 7.147], [-14.644, 0.0, 7.147], [-17.324, 2.314, 7.0], [-12.613, 2.314, 7.0], [-7.903, 2.314, 7.0], [-3.193, 2.314, 7.0]]}, "structure_after_dft": {"cell_A": [[0.0, 4.628, 0.0], [-18.842, 0.0, 0.0], [0.0, 0.0, 26.422]], "symbols": ["Ge", "Ge", "Se", "Se", "Ge", "Ge", "Se", "Se", "Ge", "Ge", "Se", "Se", "Ge", "Ge", "Se", "Se", "Ge", "Ge", "Se", "Se", "Bi", "Bi", "Bi", "Bi", "Bi", "Bi", "Bi", "Bi", "Bi", "Bi", "Bi", "Bi", "Bi", "Bi", "Bi", "Bi", "Bi", "Bi", "Bi", "Bi", "Bi", "Bi", "Bi", "Bi"], "positions_A": [[-27.322, 4.245, 16.663], [-25.415, 6.585, 19.273], [-27.276, 4.858, 19.167], [-25.408, 7.116, 16.764], [-23.535, 4.222, 16.661], [-21.66, 6.581, 19.316], [-23.516, 4.87, 19.165], [-21.623, 7.132, 16.806], [-19.735, 4.255, 16.698], [-17.878, 6.577, 19.38], [-19.759, 4.871, 19.192], [-17.866, 7.154, 16.898], [-15.981, 4.275, 16.705], [-14.092, 6.583, 19.353], [-15.986, 4.865, 19.192], [-14.114, 7.154, 16.879], [-12.225, 4.258, 16.672], [-10.327, 6.578, 19.312], [-12.212, 4.856, 19.16], [-10.339, 7.13, 16.83], [-14.424, 0.008, 13.46], [-9.68, 0.015, 13.508], [-4.994, 0.04, 13.512], [-0.308, 0.033, 13.482], [-3.028, 2.305, 13.425], [-17.185, 2.307, 13.434], [-12.467, 2.299, 13.401], [-7.725, 2.294, 13.391], [-12.032, 2.314, 10.27], [-7.322, 2.314, 10.27], [-2.612, 2.314, 10.27], [-16.743, 2.314, 10.27], [-0.581, 0.0, 10.272], [-14.712, 0.0, 10.272], [-10.002, 0.0, 10.272], [-5.292, 0.0, 10.272], [-9.933, 0.0, 7.149], [-5.223, 0.0, 7.149], [-0.513, 0.0, 7.149], [-14.644, 0.0, 7.149], [-17.324, 2.314, 7.151], [-12.613, 2.314, 7.151], [-7.903, 2.314, 7.151], [-3.193, 2.314, 7.151]]}}, {"contact_thickness": "8 planes", "contact_strains": [0.024, -0.0161], "area_A2": 87.2, "weight": 0.5, "values": {"electron_barrier_eV": 1.088, "hole_barrier_eV": 0.782, "work_function_of_slab_underside_eV": 4.101, "vacuum_level_change_on_adding_sheet_eV": 0.342, "rigid_work_of_separation_J_per_m2": 0.437, "spacing_between_outer_planes_A": 3.197}, "largest_force_eV_per_A": 0.025, "structure_from_learned_potential": {"cell_A": [[0.0, 4.628, 0.0], [-18.842, 0.0, 0.0], [0.0, 0.0, 29.629]], "symbols": ["Ge", "Ge", "Se", "Se", "Ge", "Ge", "Se", "Se", "Ge", "Ge", "Se", "Se", "Ge", "Ge", "Se", "Se", "Ge", "Ge", "Se", "Se", "Bi", "Bi", "Bi", "Bi", "Bi", "Bi", "Bi", "Bi", "Bi", "Bi", "Bi", "Bi", "Bi", "Bi", "Bi", "Bi", "Bi", "Bi", "Bi", "Bi", "Bi", "Bi", "Bi", "Bi", "Bi", "Bi", "Bi", "Bi", "Bi", "Bi", "Bi", "Bi"], "positions_A": [[-33.546, 4.257, 19.989], [-31.666, 6.582, 22.629], [-33.56, 4.868, 22.459], [-31.673, 7.15, 20.136], [-29.775, 4.266, 19.979], [-27.896, 6.579, 22.609], [-29.787, 4.856, 22.449], [-27.913, 7.147, 20.124], [-26.012, 4.254, 19.958], [-24.136, 6.581, 22.592], [-26.014, 4.85, 22.421], [-24.133, 7.142, 20.109], [-22.26, 4.255, 19.958], [-20.372, 6.593, 22.598], [-22.242, 4.858, 22.418], [-20.357, 7.148, 20.107], [-18.495, 4.261, 19.978], [-16.6, 6.594, 22.609], [-18.477, 4.871, 22.444], [-16.595, 7.156, 20.107], [-14.378, 0.01, 16.708], [-9.664, 0.008, 16.688], [-4.93, 0.011, 16.693], [-0.229, 0.013, 16.721], [-2.909, 2.311, 16.593], [-17.038, 2.312, 16.606], [-12.345, 2.311, 16.613], [-7.638, 2.311, 16.604], [-12.032, 2.314, 13.577], [-7.322, 2.314, 13.577], [-2.612, 2.314, 13.577], [-16.743, 2.314, 13.577], [-0.581, 0.0, 13.644], [-14.712, 0.0, 13.644], [-10.002, 0.0, 13.644], [-5.292, 0.0, 13.644], [-9.933, 0.0, 10.11], [-5.223, 0.0, 10.11], [-0.513, 0.0, 10.11], [-14.644, 0.0, 10.11], [-17.324, 2.314, 10.024], [-12.613, 2.314, 10.024], [-7.903, 2.314, 10.024], [-3.193, 2.314, 10.024], [-7.834, 2.314, 7.0], [-3.124, 2.314, 7.0], [-17.255, 2.314, 7.0], [-12.545, 2.314, 7.0], [-15.225, 0.0, 7.074], [-10.514, 0.0, 7.074], [-5.804, 0.0, 7.074], [-1.094, 0.0, 7.074]]}, "structure_after_dft": {"cell_A": [[0.0, 4.628, 0.0], [-18.842, 0.0, 0.0], [0.0, 0.0, 29.629]], "symbols": ["Ge", "Ge", "Se", "Se", "Ge", "Ge", "Se", "Se", "Ge", "Ge", "Se", "Se", "Ge", "Ge", "Se", "Se", "Ge", "Ge", "Se", "Se", "Bi", "Bi", "Bi", "Bi", "Bi", "Bi", "Bi", "Bi", "Bi", "Bi", "Bi", "Bi", "Bi", "Bi", "Bi", "Bi", "Bi", "Bi", "Bi", "Bi", "Bi", "Bi", "Bi", "Bi", "Bi", "Bi", "Bi", "Bi", "Bi", "Bi", "Bi", "Bi"], "positions_A": [[-33.56, 4.271, 20.05], [-31.668, 6.584, 22.629], [-33.554, 4.87, 22.562], [-31.694, 7.15, 20.139], [-29.83, 4.282, 19.976], [-27.885, 6.588, 22.54], [-29.772, 4.866, 22.462], [-27.941, 7.17, 20.064], [-26.036, 4.262, 19.846], [-24.133, 6.585, 22.486], [-26.01, 4.861, 22.321], [-24.126, 7.163, 20.01], [-22.224, 4.259, 19.879], [-20.375, 6.589, 22.521], [-22.25, 4.86, 22.361], [-20.324, 7.136, 20.028], [-18.45, 4.252, 19.99], [-16.61, 6.589, 22.599], [-18.486, 4.866, 22.498], [-16.573, 7.128, 20.09], [-14.376, 0.004, 16.814], [-9.651, 0.011, 16.8], [-4.941, 0.024, 16.806], [-0.247, 0.018, 16.821], [-2.954, 2.324, 16.47], [-17.09, 2.316, 16.49], [-12.376, 2.306, 16.491], [-7.661, 2.315, 16.472], [-12.032, 2.314, 13.449], [-7.322, 2.314, 13.449], [-2.612, 2.314, 13.449], [-16.743, 2.314, 13.449], [-0.581, 0.0, 13.74], [-14.712, 0.0, 13.74], [-10.002, 0.0, 13.74], [-5.292, 0.0, 13.74], [-9.933, 0.0, 10.284], [-5.223, 0.0, 10.284], [-0.513, 0.0, 10.284], [-14.644, 0.0, 10.284], [-17.324, 2.314, 9.957], [-12.613, 2.314, 9.957], [-7.903, 2.314, 9.957], [-3.193, 2.314, 9.957], [-7.834, 2.314, 6.93], [-3.124, 2.314, 6.93], [-17.255, 2.314, 6.93], [-12.545, 2.314, 6.93], [-15.225, 0.0, 7.256], [-10.514, 0.0, 7.256], [-5.804, 0.0, 7.256], [-1.094, 0.0, 7.256]]}}], "run_times": ["starting structure from the learned potential PET-MAD, 2 runs (44 to 52 atoms): 24 to 28 s each on 16 vCPUs (Intel Xeon).", "r²SCAN+rVV10 relaxation in our DFT code, 2 runs (44 to 52 atoms): 588 to 1,972 s each on 16 vCPUs (Intel Xeon).", "r²SCAN+rVV10 single point in our DFT code, 2 runs (44 to 52 atoms): 106 to 129 s each on 16 vCPUs (AMD EPYC).", "r²SCAN+rVV10 single points on the whole and its two parts in our DFT code, 2 runs (44 to 52 atoms): 222 to 303 s each on 16 vCPUs (AMD EPYC, Intel Xeon)."]}